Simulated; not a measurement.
{"formula": "AgZn2MnSe4", "space_group": "I-42m", "property": "relaxed structure and formation energy", "method": {"name": "r²SCAN", "program": "dft", "known_error": "On magnetic metals in our tests, it missed measured formation enthalpies by 0.08 eV per atom and volumes by 2% on average. Its competing phases and elements may have used any of our builds. Put on one zero, their energies agreed within 0.13 meV per atom in nine of ten, but about one magnetic run in fifty ended in another state."}, "notes": ["A learned potential took the relaxation's first steps, and DFT finished it. No distortion of lower symmetry was looked for, except any that an order of spins or orbitals brings, so the crystal may be unstable against one.", "The hull is built from a list of measured and predicted phases of these elements, in the same method. Most of those were relaxed by a learned potential and then loosely by DFT, which in a few left the potential's cell as it was.", "In our tests the cohesive energies of 22 transition metals missed by 0.4 eV per atom on average, and a compound carries its elements' errors in proportion.", "The states at the Fermi level are averaged over about 0.1 eV.", "Our list of phases has no other structure of this formula, so none was compared.", "Without a U, r²SCAN can turn an insulating sulfide or selenide with moments into a metal, as r²SCAN did GaV₄S₈ in our tests, though most such metals had no gap in HSE06 either.", "r²SCAN can give a metal moments that are too large, or that the real one lacks, and can choose the wrong order."], "caution": "Some of these results are doubtful; see the notes after them.", "structure": {"cell": {"a": 5.656, "c": 11.928}, "sites": [["Ag", "2a", 0, 0, 0], ["Zn", "4d", 0, 0.5, 0.25], ["Mn", "2b", 0, 0, 0.5], ["Se", "8i", 0.2391, 0.2391, 0.3685]], "relaxed_in": "r²SCAN", "before_relaxation": {"source": "a calculated one from the Alexandria database", "space_group": "I-42m", "cell": {"a": 5.719, "c": 11.923}, "sites": [["Ag", "2a", 0, 0, 0], ["Zn", "4d", 0, 0.5, 0.25], ["Mn", "2b", 0, 0, 0.5], ["Se", "8i", 0.2363, 0.2363, 0.3703]]}}, "values": {"formation_energy_eV_per_atom": -0.636, "energy_above_hull_meV_per_atom": 58, "cohesive_energy_eV_per_atom": 3.03, "band_gap_eV": 0.0, "states_at_fermi_level_per_eV_per_atom": 0.32, "unenhanced_sommerfeld_coefficient_mJ_per_K2_per_mol_of_atoms": 0.76, "density_g_per_cm3": 5.3, "volume_Å3_per_atom": 23.85, "magnetic_order": "ferromagnetic", "kind_of_order_is_decided_in_this_method": true, "net_moment_μB_per_formula_unit": 4.0, "dimensions_of_bonding": 3, "is_polar": false, "nearest_neighbours_Å": {"Zn–Se": 2.45, "Mn–Se": 2.47, "Ag–Se": 2.61}, "neighbours": {"Ag": "4 Se at 2.61 Å [AgSe₄ tetrahedron]", "Zn": "4 Se at 2.45 Å [ZnSe₄ tetrahedron]", "Mn": "4 Se at 2.47 Å [MnSe₄ tetrahedron, angles 101 to 114°]", "Se": "2 Zn at 2.45 Å, 1 Mn at 2.47 Å and 1 Ag at 2.61 Å"}, "shortest_distances_of_other_pairs_Å": {"Ag–Mn": 4.0, "Zn–Zn": 4.0}, "lowest_mixture_of_other_formulas": [{"formula": "ZnSe", "space_group": "F-43m", "share_of_atoms": 0.5, "formation_energy_eV_per_atom": -0.851, "structure_is_from": "the Materials Project"}, {"formula": "Ag2Se", "space_group": "P2_12_12_1", "share_of_atoms": 0.188, "formation_energy_eV_per_atom": -0.132, "structure_is_from": "the Materials Project"}, {"formula": "MnSe2", "space_group": "P-3m1", "share_of_atoms": 0.188, "formation_energy_eV_per_atom": -0.675, "structure_is_by_analogy": true}, {"formula": "MnSe", "space_group": "F-43m", "share_of_atoms": 0.125, "formation_energy_eV_per_atom": -0.94, "structure_is_from": "the Materials Project"}], "energy_above_that_mixture_meV_per_atom": 58}, "notes_on_the_results": {"notes": ["Through its 4 Se, Ag shares corners with 8 Zn and 4 Mn. Through its 4 Se, Zn shares corners with 4 Ag, 4 Zn (Zn–Se–Zn 109°) and 4 Mn. Through its 4 Se, Mn shares corners with 4 Ag and 8 Zn.", "The formation energy is relative to fcc Ag, hcp Zn, antiferromagnetic δ-Mn (lower in r²SCAN than its usual form) and trigonal Se.", "The MnSe₂ in the mixture lies 46 meV per atom below a measured form, which is in space group Pa-3 (COD 1010097).", "The MnSe in the mixture lies 40 meV per atom below its usual form, which is in space group Fm-3m (COD 1541251).", "The Mn ions lie on a symmetry axis and, by a rough count from the net moment, may have their d level partly filled. Uniform strains that split it led to no clearly lower state, but no run started from a Jahn–Teller distortion that alternates from ion to ion. So r²SCAN could have missed a gap that needs such a distortion, or an order of the orbitals or charges."]}, "run_times": {"relaxation_and_ground_state": ["The learned potential PET-OMat, first guess at the structure, which DFT may not use (8 atoms): 13 s on 4 vCPUs (AMD EPYC).", "r²SCAN single point, 7 runs (8 atoms, spin-polarised): from 12 s (75 k-points) to 34 s (8×8×8 k-mesh, light settings) on 4 vCPUs (AMD EPYC), summing to 2.4 min.", "r²SCAN single point, 6 runs (spin-polarised): from 16 s (16 atoms, 128 k-points, light settings) to 88 s (32 atoms, 128 k-points, light settings) on 16 vCPUs (AMD EPYC), summing to 3.2 min.", "r²SCAN relaxation, 2 runs (spin-polarised): 14 s (8 atoms, 200 k-points, 5 steps) and 29 s (16 atoms, 128 k-points, 4 steps) on 16 vCPUs (AMD EPYC).", "r²SCAN single point with band energies, 2 runs (8 atoms, 600 k-points, spin-polarised): 16 s (bands at 10 k-points) and 23 s (bands at 114 k-points) on 16 vCPUs (AMD EPYC).", "Together these used 84 vCPU-minutes."]}}